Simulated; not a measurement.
{"step": "Si• + H₂ → Si–H + H", "site": "a dangling bond on Si, backed by three O", "place": "3.6 Å into the amorphous SiO₂ from interface 2, squeezed Si(001) under SiO₂", "stack": "SiO₂ on squeezed Si(001)", "series": ["the step X• + H₂ → X–H + H (X is the site's own atom), at the dangling bonds in a stack of SiO₂ on squeezed Si(001)", "X• + H₂ → X–H + H (X is the site's own atom), at the dangling bond that H113 leaves in a stack of SiO₂ on Si(001) (model 3), and in stacks of the same bonding, by the stack's biaxial strain"], "model": "The clean cell has 208 atoms and is 10.7 × 10.7 Å in the plane. It repeats 18 Å of Si and 12 Å of amorphous SiO₂, with no vacuum. In the plane the Si is squeezed by 1.5% from r²SCAN's lattice constant (a = 5.444 Å), and the oxide with it. The film is one small, fully bonded network of about 2.2 g/cm³, which stands in for the glass. The channel's atoms with one, two and three bonds to O number 2, 5 and 2 at interface 1, and 2, 5 and 0 at interface 2. The cell has the bonds of a model of SiO₂ on Si(001). That is one of 48 networks that were annealed by switching bonds under a model of springs, with six H atoms on chosen sorts of site. The learned potential PET-MAD relaxed the lowest, and r²SCAN chose among eight for a low energy, a clean gap, a small field in the channel and a usual density. The cell was aged until 47 anneals and pushes with PET-MAD proposed nothing that r²SCAN put 0.01 eV lower. r²SCAN then relaxed its atoms and its period. A real interface has many local structures, and this is only one. The disorder of so small a cell leaves a built-in field of about 0.5 V/nm in the film, in HSE06, which shifts its levels with depth.", "method": "Plane-wave PAW DFT in our DFT code, with waves that fade out about a cutoff of 510 eV and end at 561, the one k-point (¼, ¼, ¼) and 0.01 eV of Gaussian smearing. A model of springs sketched routes for this step, with its possible partners and the sides from which they meet. A learned potential followed those, and proposed 2 routes. The meta-GGA r²SCAN took a single point at each one's top, and relaxed the ends of the lowest 1, with all atoms free in a fixed lattice. It ran a climbing-image nudged elastic band of five inner images on 1 of them. The screened hybrid HSE06 then relaxed that route's ends and band again. The values in the double range-separated hybrid HISS and the long-range corrected hybrid LC-ωPBE are single points on HSE06's structures. The values in r²SCAN+rVV10 and the GGA RPBE are single points on r²SCAN's structures. The periodic images of each stage's fitted dipole are removed by this study's own model of layered dielectrics. Every functional's start, top and end were solved with a search for lower electronic states. This is one step at one site of one model, and another mechanism can be lower. The energies have no vibrations, tunnelling or temperature.", "known_errors": "Against 10 measured activation energies of H₂'s reaction with dangling bonds and of the H's loss, with zero-point terms, HSE06 was 0.35 eV off on average (16% of their size). That missed our marks, but beat predicting no change between like cases. The others' mean misses were: HISS 0.36 eV (17%), r²SCAN 0.39 eV (18%). At the Si and Ge of a channel, its barriers counted from H₂ in the gas were on average 0.33 eV too low (21%), and its energies to free an H atom 0.48 eV too high (18%). Some of the measured barriers count from H₂ dissolved in the oxide, which could move that first error by 0.1 eV (6%) either way. Those are all in Si, SiGe, SiC or SiO₂, and no other material's, passivant's or step's energy was checked. In 162 cases drawn at random, a wider search from another seed found a top over 0.1 eV lower in r²SCAN for 11, by up to 1.05 eV (65% of its barrier). In 124 cases, VASP's r²SCAN barrier on the same structures differed by 0.01 eV on average (0.9%). A site alone was relaxed once from the clean stack's structure, with no search for lower forms. ", "notes": ["In HSE06 the program warned that an end may lie above its minimum, which would make the barrier from it too low."], "conventions": "The reaction energy is the end's less the start's. Each is this route's own local minimum, with the reactants or the products side by side, and their lowest form can lie well under it. Atoms keep their numbers in the clean stack, but for added ones and the site's own H, which follow those, and z runs across the layers. Each near atom is given in one periodic image, so a bond may cross the cell's edge. An IAO charge is an atom's charge in our DFT code's intrinsic atomic orbitals.", "bonds_in_HSE06": {"broken": ["H209–H210"], "formed": ["Si112–H209"]}, "barrier_eV": {"HSE06": 0.46, "HISS": 0.48, "LC-ωPBE": 0.52, "r²SCAN": 0.46, "r²SCAN+rVV10": 0.46, "RPBE": 0.55}, "reverse_barrier_eV": {"HSE06": 0.17, "HISS": 0.26, "LC-ωPBE": 0.28, "r²SCAN": 0.07, "r²SCAN+rVV10": 0.08, "RPBE": 0.0}, "reaction_energy_eV": {"HSE06": 0.3, "HISS": 0.22, "LC-ωPBE": 0.25, "r²SCAN": 0.38, "r²SCAN+rVV10": 0.38, "RPBE": 0.55}, "eV over the neutral dangling bond alone and H₂ in the gas": {"start": {"HSE06": 0.02, "HISS": 0.01, "LC-ωPBE": 0.04, "r²SCAN": -0.02, "r²SCAN+rVV10": -0.1, "RPBE": 0.12}, "top": {"HSE06": 0.48, "HISS": 0.49, "LC-ωPBE": 0.56, "r²SCAN": 0.44, "r²SCAN+rVV10": 0.36, "RPBE": 0.66}, "end": {"HSE06": 0.32, "HISS": 0.23, "LC-ωPBE": 0.29, "r²SCAN": 0.36, "r²SCAN+rVV10": 0.27, "RPBE": 0.66}}, "eV over the neutral passivated site alone and a free H atom": {"start": {"HSE06": -0.27, "HISS": -0.2, "LC-ωPBE": -0.22, "r²SCAN": -0.45, "r²SCAN+rVV10": -0.51, "RPBE": -0.41}, "top": {"HSE06": 0.19, "HISS": 0.27, "LC-ωPBE": 0.31, "r²SCAN": 0.01, "r²SCAN+rVV10": -0.06, "RPBE": 0.14}, "end": {"HSE06": 0.02, "HISS": 0.02, "LC-ωPBE": 0.03, "r²SCAN": -0.07, "r²SCAN+rVV10": -0.14, "RPBE": 0.14}}, "reaction_energy_between_the_separated_parts_eV": {"HSE06": 0.29, "HISS": 0.22, "LC-ωPBE": 0.26, "r²SCAN": 0.43, "r²SCAN+rVV10": 0.41, "RPBE": 0.52}, "agreement_of_the_functionals": {"spread_of_the_barrier": "0.09 eV, or 20% of HSE06's barrier", "all_give_the_reaction_energy_one_sign": true}, "paths": {"HSE06": {"distance_along_it_angstrom": [0.0, 1.66, 2.45, 3.82, 4.96, 6.01, 7.11], "uncorrected_energy_eV": [0.0, -0.01, 0.01, 0.05, 0.46, 0.32, 0.3], "lengths_angstrom": {"Si112–H209": [2.93, 3.29, 2.98, 2.59, 1.59, 1.46, 1.46], "H209–H210": [0.75, 0.74, 0.74, 0.75, 1.13, 2.23, 2.6]}}, "r²SCAN": {"distance_along_it_angstrom": [0.0, 0.29, 0.96, 1.41, 1.87, 2.49, 2.99], "uncorrected_energy_eV": [0.0, 0.01, 0.09, 0.23, 0.46, 0.39, 0.38], "lengths_angstrom": {"Si112–H209": [2.99, 2.82, 2.42, 2.09, 1.6, 1.47, 1.47], "H209–H210": [0.75, 0.75, 0.76, 0.78, 1.12, 1.87, 2.18]}}}, "hydrogen's_vibrations_in_r²SCAN": {"moving_atoms_with_all_others_held": ["H209", "H210"], "harmonic_modes_per_cm": {"start": [102, 132, 252, 276, 306, 4338], "top": ["951i", 189, 286, 906, 948, 1160], "end": [125, 161, 271, 818, 850, 2236], "H₂ in the gas": [4437]}, "zero_point_energy_to_add_eV": {"barrier": {"H": -0.119, "D": -0.084}, "top_over_H₂_in_the_gas": {"H": -0.06, "D": -0.04}, "reverse_barrier": {"H": -0.06, "D": -0.043}, "reaction_energy": {"H": -0.059, "D": -0.041}}}, "rates": {"about": "Estimates as (kT/h) exp(−barrier/kT), with any zero-point term above, and with no entropy or tunnelling. They are for atoms that already lie as at that end, so the supply of a reactant isn't in them. A barrier under 0.15 eV has none, nor has a path with no top between its ends, or an end that is held or that lies over a dip. The isotope ratio is from the harmonic partition functions of the modes above. An error of 0.1 eV is a factor of 18 at 125 °C, and of 6 at 400 °C.", "forward at 125 °C": {"log10_per_second": {"HSE06": 8.6, "HISS": 8.3, "LC-ωPBE": 7.8, "r²SCAN": 8.6, "r²SCAN+rVV10": 8.6, "RPBE": 7.5}, "spread_in_decades": 1.1, "rate_over_that_with_D_for_every_moving_H": 5.0}, "forward at 400 °C": {"log10_per_second": {"HSE06": 10.6, "HISS": 10.4, "LC-ωPBE": 10.1, "r²SCAN": 10.6, "r²SCAN+rVV10": 10.6, "RPBE": 9.9}, "spread_in_decades": 0.7, "rate_over_that_with_D_for_every_moving_H": 3.0}, "reverse at 125 °C": {"log10_per_second": {"HISS": 10.4, "LC-ωPBE": 10.1}, "spread_in_decades": 0.3, "rate_over_that_with_D_for_every_moving_H": 2.2}, "reverse at 400 °C": {"log10_per_second": {"HISS": 11.6, "LC-ωPBE": 11.5}, "spread_in_decades": 0.1, "rate_over_that_with_D_for_every_moving_H": 1.8}}, "electrons_in_HSE06": {"gap of Si, eV": 0.95, "start": {"iao_charges": {"H209": -0.02, "H210": 0.0, "Si112": 1.41}, "hirshfeld_spins": {"Si112": 0.65}, "localised orbitals over the valence edge of Si": [{"eV": -0.89, "spin": "up", "filling": 1.0, "largest_shares": {"Si112": 0.41, "O151": 0.07, "O199": 0.07, "H209": 0.06}}]}, "top": {"iao_charges": {"H209": -0.15, "H210": -0.04, "Si112": 1.58}, "hirshfeld_spins": {"H210": 0.54, "Si112": 0.21, "H209": 0.09}, "localised orbitals over the valence edge of Si": [{"eV": -0.74, "spin": "up", "filling": 1.0, "largest_shares": {"H210": 0.43, "H209": 0.17, "Si112": 0.13}}]}, "end": {"iao_charges": {"H209": -0.18, "H210": 0.01, "Si112": 1.59}, "hirshfeld_spins": {"H210": 0.88}, "localised orbitals over the valence edge of Si": [{"eV": -2.98, "spin": "up", "filling": 1.0, "largest_shares": {"H210": 0.72}}]}}, "ends_in_HSE06": {"start": [{"atom": "H209", "bonds_angstrom": {"H210": 0.747}}, {"atom": "H210", "bonds_angstrom": {"H209": 0.747}}, {"atom": "Si112", "bonds_angstrom": {"O195": 1.616, "O199": 1.62, "O151": 1.639}, "bond_angles_degrees": [105.9, 109.8, 110.8]}], "end": [{"atom": "H209", "bonds_angstrom": {"Si112": 1.465}}, {"atom": "H210", "bonds_angstrom": {}}, {"atom": "Si112", "bonds_angstrom": {"H209": 1.465, "O195": 1.61, "O199": 1.614, "O151": 1.631}, "bond_angles_degrees": [106.4, 109.2, 110.0, 110.1, 110.3, 110.8]}]}, "near_atoms_in_HSE06_angstrom": {"start": {"H210": [0.5, 0.27, -0.91], "H209": [0.15, -0.05, -0.33], "Si112": [-1.31, -2.0, 1.3], "O178": [-0.32, 1.88, 2.2], "H115": [-1.52, 2.41, -1.42], "O143": [1.87, -2.62, 0.59], "O202": [1.96, 0.76, 2.58], "O195": [-2.02, -2.67, 0.01], "O162": [-2.65, 1.96, 1.0], "O148": [-0.67, 3.44, 0.13], "O158": [1.74, 1.84, -2.5], "O114": [-1.98, 2.06, -2.18], "O151": [-0.31, -3.14, 1.91], "O199": [-2.44, -1.59, 2.39], "O163": [3.65, -0.74, -0.27], "Si130": [1.01, -3.82, 1.27], "Si132": [2.74, 2.8, -1.66], "O182": [3.75, 1.87, -0.83], "O145": [-2.62, -2.29, -2.5], "Si121": [-2.73, -3.31, -1.27], "Si127": [1.22, 1.69, -4.03], "O206": [1.41, -2.3, -3.72], "O172": [1.12, 0.16, -4.52], "Si129": [-3.32, -0.75, 3.44], "O164": [0.58, -4.91, 0.16]}, "top, those over 0.1 Å from the start": {"H210": [0.0, 0.0, 0.0], "H209": [-0.52, -0.76, 0.65], "O199": [-2.38, -1.51, 2.37]}, "end, those over 0.1 Å from the start": {"H210": [-0.08, -0.52, -1.63], "H209": [-0.54, -0.79, 0.92]}}, "run_times": ["r²SCAN relaxation in our DFT code (208 atoms): 33 s on 16 vCPUs (AMD EPYC).", "r²SCAN single point with a search for lower states in our DFT code, 5 runs (207 to 209 atoms): 86 to 189 s each on 16 vCPUs (AMD EPYC, AMD EPYC 9755, Intel Xeon).", "sketches of the reaction's routes from a model of springs: 5 s on 2 vCPUs (AMD EPYC).", "searches for saddles and their ends with a learned potential, and not DFT (209 atoms): 106 s on one shared H100.", "r²SCAN single point in our DFT code, 2 runs (209 atoms): 54 to 203 s each on 16 vCPUs (AMD EPYC, Intel Xeon).", "r²SCAN relaxation of a reaction's end in our DFT code, 3 runs (207 to 209 atoms): 155 to 365 s each on 16 vCPUs (AMD EPYC, AMD EPYC 9755, Intel Xeon).", "r²SCAN elastic band in our DFT code (209 atoms): 1,258 s on 16 vCPUs (AMD EPYC).", "HSE06 relaxation in our DFT code (208 atoms): 219 s on 16 vCPUs (AMD EPYC).", "HSE06 single point with a search for lower states in our DFT code (208 atoms): 24 s on one H200.", "HSE06 relaxation of a reaction's end in our DFT code, 3 runs (207 to 209 atoms): 1,097 to 2,099 s each on 16 vCPUs (Intel Xeon, Intel Xeon Platinum 8259CL).", "HSE06 elastic band in our DFT code (209 atoms): 7,998 s on 32 vCPUs (Intel Xeon).", "HSE06 single point with a search for lower states in our DFT code, 3 runs (209 atoms): 685 to 2,705 s each on 16 vCPUs (AMD EPYC, Intel Xeon).", "HSE06 single point with a search for lower states in our DFT code (207 atoms): 26 s on one H100.", "HISS single point with a search for lower states in our DFT code, 3 runs (209 atoms): 767 to 2,506 s each on 16 vCPUs (AMD EPYC, Intel Xeon).", "HISS single point with a search for lower states in our DFT code (208 atoms): 54 s on one H200.", "HISS single point with a search for lower states in our DFT code (207 atoms): 40 s on one H100.", "RPBE single point with a search for lower states in our DFT code, 5 runs (207 to 209 atoms): 88 to 172 s each on 16 vCPUs (AMD EPYC, Intel Xeon, Intel Xeon 6975P-C).", "r²SCAN+rVV10 single point with a search for lower states in our DFT code, 5 runs (207 to 209 atoms): 92 to 181 s each on 16 vCPUs (AMD EPYC, AMD EPYC 9755).", "LC-ωPBE single point with a search for lower states in our DFT code, 3 runs (209 atoms): 2,050 to 5,687 s each on 16 vCPUs (AMD EPYC, Intel Xeon).", "LC-ωPBE single point with a search for lower states in our DFT code, 2 runs (207 to 208 atoms): 53 to 54 s each on one H100.", "r²SCAN displacements of hydrogen in our DFT code, 3 runs (209 atoms): 703 to 1,366 s each on 16 vCPUs (AMD EPYC 9755, Intel Xeon)."]}